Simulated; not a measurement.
{"formula": "Sc5HfAl6", "space_group": "Immm", "property": "electric field gradients and quadrupole couplings", "method": {"name": "r²SCAN", "program": "dft", "known_error": "In our tests on 74 crystals, 83 quadrupole couplings of various elements lay typically 10% from the measured ones, and within 25% four times in five, though small ones can be far off."}, "notes": ["The gradients are for atoms at rest. Vzz is the tensor's principal value of largest size. A coupling is the size of eQVzz/h, for the isotope's tabulated quadrupole moment Q (Stone, IAEA, INDC(NDS)-0833, 2021). A site's number counts its element's sites in the structure's order.", "Spin–orbit coupling is left out, which can move the gradients at and beside Hf. In our tests it moved some heavy elements' by next to nothing, and Bi's in Bi₂Se₃ by over half."], "caution": "Some of these results are doubtful; see the notes after them.", "values": {"sites": {"Sc1": {"Vzz_1e21_V_per_m2": -0.76, "asymmetry": 0.77, "isotope": "45Sc", "quadrupole_coupling_size_MHz": 4.03, "highest_NQR_line_MHz": 0.811}, "Sc2": {"Vzz_1e21_V_per_m2": 0.46, "asymmetry": 0.44, "isotope": "45Sc", "quadrupole_coupling_size_MHz": 2.44, "highest_NQR_line_MHz": 0.511}, "Sc3": {"Vzz_1e21_V_per_m2": 0.02}, "Hf": {"Vzz_1e21_V_per_m2": -1.04, "asymmetry": 0.26, "isotope": "177Hf", "quadrupole_coupling_size_MHz": 84.6, "highest_NQR_line_MHz": 18.0}, "Al1": {"Vzz_1e21_V_per_m2": -0.35, "asymmetry": 0.73, "Vzz_axis": "along a", "isotope": "27Al", "quadrupole_coupling_size_MHz": 1.25, "highest_NQR_line_MHz": 0.345}, "Al2": {"Vzz_1e21_V_per_m2": -0.34, "asymmetry": 0.19, "Vzz_axis": "along its bonds to Hf and Sc", "isotope": "27Al", "quadrupole_coupling_size_MHz": 1.22, "highest_NQR_line_MHz": 0.364}}}, "structure": {"cell": {"a": 4.75, "b": 6.742, "c": 14.228}, "sites": [["Sc", "2a", 0, 0, 0], ["Sc", "4i", 0, 0, 0.3355], ["Sc", "4j", 0.5, 0, 0.1683], ["Hf", "2d", 0.5, 0, 0.5], ["Al", "4h", 0, 0.2502, 0.5], ["Al", "8l", 0, 0.249, 0.1662]], "relaxed_in": "r²SCAN", "starting_structure": "a calculated one from the Alexandria database"}, "ground_state": {"method": "r²SCAN", "program": "dft", "energy_above_hull_meV_per_atom": 47, "magnetic_order": "none"}, "notes_on_the_results": {"notes": ["By Löwdin's projections, Al1's p orbital along the axis of Vzz holds 0.82 electrons, and the two across it 0.81 each on average; Al2's p orbital along the axis of Vzz holds 0.83 electrons, and the two across it 0.82 each on average. These counts move charge from anions to cations, so they compare only between sites with like neighbours, and to about 0.03 electron. In our tests an imbalance of under 0.2 electron followed the gradient poorly.", "At Sc1, Sc2, Sc3 and Hf, a coarser mesh of k-points may change the gradient by up to a quarter, or by 0.04 × 10²¹ V/m² where it is small.", "At Sc3 the asymmetry comes out as 0.83, and 45Sc's coupling and highest NQR line as 0.114 and 0.023 MHz. Only Vzz is given as a value, and it shows only that the gradient is near zero, since in a metal so small a one may be mostly the k-mesh's noise.", "Where the asymmetry is near 1, Vzz's sign and axis say little."]}, "run_times": {"this_property": ["r²SCAN single point with electric field gradients, 2 runs (12 atoms): 8 s (432 k-points) and 15 s (960 k-points) on 16 vCPUs (AMD EPYC).", "r²SCAN single point (12 atoms, 432 k-points): 10 s on 16 vCPUs (AMD EPYC).", "Together these used 8.8 vCPU-minutes."]}}